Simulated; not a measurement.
{"formula": "La4SbS3", "space_group": "Pmmm", "property": "Mössbauer parameters", "of": {"nucleus": "121Sb"}, "method": {"name": "r²SCAN+rVV10", "program": "dft", "known_error": "In our tests its isomer shifts missed 16 measured ones by 0.5 mm/s on average, and its quadrupole couplings missed 83 measured ones of various elements, three of them Sb's, by 10% in the median."}, "notes": ["The parameters are for atoms at rest. Velocities are for the γ ray of 37.13 keV. The coupling is eQVzz, for the ground level's tabulated quadrupole moment Q of −543 mb (Stone, IAEA, INDC(NDS)-0833, 2021).", "The isomer shift is against InSb, from the density at the nucleus by a straight line that is fitted to the measured shifts of 16 sites. In our tests that line put InSb itself at +0.47 mm/s, and not at zero. How well it ranks similar crystals hasn't been tested.", "Spin–orbit coupling is left out, which can move the gradients at and beside Sb. In our tests it moved some heavy elements' by next to nothing, and Bi's in Bi₂Se₃ by over half."], "structure": {"cell": {"a": 4.263, "b": 6.077, "c": 8.56}, "sites": [["La", "1a", 0, 0, 0], ["La", "1c", 0, 0, 0.5], ["La", "2t", 0.5, 0.5, 0.2694], ["Sb", "1e", 0, 0.5, 0], ["S", "1g", 0, 0.5, 0.5], ["S", "2s", 0.5, 0, 0.2532]], "relaxed_in": "r²SCAN+rVV10", "starting_structure": "a calculated one from the Alexandria database"}, "values": {"sites": {"Sb": {"isomer_shift_mm_per_s": 1.04, "quadrupole_coupling_mm_per_s": 0.99, "Vzz_1e21_V_per_m2": -2.26, "asymmetry": 0.08, "Vzz_axis": "along b (towards a neighbouring La)"}}}, "ground_state": {"method": "r²SCAN+rVV10", "program": "dft", "energy_above_hull_meV_per_atom": 62, "magnetic_order": "none"}, "notes_on_the_results": {"notes": ["By Löwdin's projections, Sb's valence shell holds 1.47 s and 3.83 p electrons, of which the p orbital along the axis of Vzz holds 1.27 electrons, and the two across it 1.28 each on average. These counts move charge from anions to cations, so they compare only between sites with like neighbours, and to about 0.03 electron. In our tests an imbalance of under 0.2 electron followed the gradient poorly. In a few test crystals an s electron was worth about −19 mm/s of shift, and a p electron +1."]}, "run_times": {"this_property": ["r²SCAN+rVV10 single point with electric field gradients, 2 runs (8 atoms): 12 s (880 k-points) and 18 s (1,764 k-points) on 16 vCPUs (AMD EPYC).", "r²SCAN+rVV10 single point (8 atoms, 384 k-points): 39 s on 4 vCPUs (AMD EPYC).", "Together these used 11 vCPU-minutes."]}}